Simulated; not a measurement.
{"formula": "Cu2HfAl", "space_group": "P6_3/mmc", "property": "electric field gradients and quadrupole couplings", "method": {"name": "r²SCAN", "program": "dft", "known_error": "In our tests on 74 crystals, 83 quadrupole couplings of various elements lay typically 10% from the measured ones, and within 25% four times in five, though small ones can be far off."}, "notes": ["The gradients are for atoms at rest. Vzz is the tensor's principal value of largest size. A coupling is the size of eQVzz/h, for the isotope's tabulated quadrupole moment Q (Stone, IAEA, INDC(NDS)-0833, 2021).", "Spin–orbit coupling is left out, which can move the gradients at and beside Hf. In our tests it moved some heavy elements' by next to nothing, and Bi's in Bi₂Se₃ by over half."], "caution": "Some of these results are doubtful; see the notes after them.", "structure": {"cell": {"a": 4.174, "c": 7.926}, "sites": [["Cu", "4f", "1/3", "2/3", 0.589], ["Hf", "2c", "1/3", "2/3", 0.25], ["Al", "2a", 0, 0, 0]], "relaxed_in": "r²SCAN", "starting_structure": "a calculated one from the Open Quantum Materials Database"}, "values": {"sites": {"Cu": {"Vzz_1e21_V_per_m2": -0.1, "asymmetry": 0.0, "Vzz_axis": "along c (along its bonds to Cu and Hf)", "isotope": "63Cu", "quadrupole_coupling_size_MHz": 0.508, "highest_NQR_line_MHz": 0.254}, "Hf": {"Vzz_1e21_V_per_m2": -8.28, "asymmetry": 0.0, "isotope": "177Hf", "quadrupole_coupling_size_MHz": 675, "highest_NQR_line_MHz": 145}, "Al": {"Vzz_1e21_V_per_m2": 2.67, "asymmetry": 0.0, "isotope": "27Al", "quadrupole_coupling_size_MHz": 9.47, "highest_NQR_line_MHz": 2.84}}}, "ground_state": {"method": "r²SCAN", "program": "dft", "energy_above_hull_meV_per_atom": 11, "magnetic_order": "none"}, "notes_on_the_results": {"notes": ["At Cu, a coarser mesh of k-points changes the gradient by 6%.", "By Löwdin's projections, Cu's d orbitals hold 9.65 electrons, and dxy + dx²−y² − (dxz + dyz)/2 − dz² is +0.02, with z along the axis of Vzz. These counts move charge from anions to cations, so they compare only between sites with like neighbours, and to about 0.03 electron. A positive imbalance makes Vzz more positive, but uneven p orbitals, which aren't counted, often outweigh it.", "At Hf and Al, a coarser mesh of k-points may change the gradient by up to a quarter, or by 0.04 × 10²¹ V/m² where it is small."]}, "run_times": {"this_property": ["r²SCAN single point with electric field gradients (8 atoms, 4,400 k-points): 30 s on 16 vCPUs (Intel Xeon).", "r²SCAN single point with electric field gradients (8 atoms, 1,800 k-points): 48 s on 4 vCPUs (Intel Xeon).", "r²SCAN single point (8 atoms, 1,008 k-points): 35 s on 4 vCPUs (Intel Xeon).", "Together these used 14 vCPU-minutes."]}}